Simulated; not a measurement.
{"formula": "YWN3", "space_group": "Ama2", "property": "band gap", "method": {"name": "HSE06, without phonons or spin–orbit coupling, but for the values that name the coupling", "program": "our DFT code", "known_error": "In our tests on 150 semiconductors to which it gave 1 to 4 eV, HSE06 missed the measured gap by 0.3 eV on average, and was up to about 1 eV too narrow in ionic ones."}, "notes": ["HSE06's band edges were sought on its k-mesh, at points where the ground state's bands lie at or near their edges, and where its own levels pointed to a narrower gap. So a place that symmetry doesn't fix is usually taken from those bands, and is only rough.", "The change that spin–orbit coupling makes to the gap is from HSE06 made self-consistent with it.", "Coordinates of k are in the reciprocal axes of the conventional cell."], "caution": "The crystal's structure or ground state is in some doubt; see the notes after the results.", "values": {"band_gap_eV": 2.5, "gap_type": "indirect", "valence_top_at": "near k = (0.31, 0.07, 0.02)", "conduction_bottom_at": "zone-boundary point k = (0, 1, 0)", "least_direct_gap_eV": 2.73, "least_direct_gap_at": "zone-boundary point k = (0, 1, 0)", "band_gap_with_spin_orbit_eV": 2.5, "least_direct_gap_with_spin_orbit_eV": 2.72}, "structure": {"cell": {"a": 3.746, "b": 14.556, "c": 5.427}, "sites": [["Y", "4b", 0.25, 0.1704, 0], ["W", "4b", 0.25, 0.4117, 0.0486], ["N", "4b", 0.25, 0.0553, 0.6384], ["N", "4b", 0.25, 0.3033, 0.2284], ["N", "4b", 0.25, 0.3827, 0.7273]], "relaxed_in": "r²SCAN", "starting_structure": "a calculated one from the Materials Project"}, "ground_state": {"method": "r²SCAN", "program": "our DFT code", "energy_above_hull_meV_per_atom": 35, "band_gap_eV": 1.77, "band_gap_with_spin_orbit_eV": 1.77, "magnetic_order": "none"}, "repeats": [{"of": "relaxation and ground state", "report": ["VASP relaxed YWN₃ again in r²SCAN, from our DFT code's structure but with its own starting spins, with VASP's own PAW files and energies of the elements. Our DFT code's values are in brackets.", "It has space group Ama2, with a = 3.747 Å (3.746 Å), b = 14.558 Å (14.556 Å), c = 5.428 Å (5.427 Å), and no atom shifted by more than 0.005 Å within the cell.", "Formation energy: −1.186 eV per atom (−1.188).", "Volume: 14.80 Å³ per atom (14.79).", "Gap in HSE06: 2.48 eV (2.50).", "Gap in r²SCAN: 1.77 eV (1.77).", "For the gap, VASP ran HSE06 on a coarse k-mesh. Its gap is corrected by the change in our DFT code's from that mesh to the ground state's, which is under 0.01 eV."], "run_times": {"this_calculation": ["The learned potential PET-OMat, finite-difference Hessian to precondition DFT's relaxation (10 atoms): 10 s on 4 vCPUs (AMD EPYC).", "Our DFT code, HSE06 single point with band energies (10 atoms, 18 k-points, bands at 2 k-points): 15 s on 16 vCPUs (AMD EPYC)."]}}], "notes_on_the_results": {"notes": ["The remaining notes are on the crystal's structure and ground state.", "The crystal lies 35 meV per atom above another structure of this formula, one from our own calculations in space group Pnma."]}, "run_times": {"this_property": ["Our DFT code, HSE06 single point with band energies, 2 runs (10 atoms): 14 s (32 k-points, bands at 1 k-point) and 24 s (90 k-points, bands at 5 k-points) on 16 vCPUs (AMD EPYC).", "Our DFT code, HSE06+SOC single point with band energies (10 atoms, 32 k-points, bands at 1 k-point): 89 s on 16 vCPUs (AMD EPYC).", "Together these used 34 vCPU-minutes."]}}